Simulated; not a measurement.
{"formula": "V6Mo5Ge", "space_group": "Immm", "property": "Bader charges", "method": {"name": "r²SCAN, with Bader's analysis of the density", "program": "our DFT code", "known_error": "In our tests on over 100 crystals, our DFT code's and VASP's mean charges of an element differed by 0.01 e in the median, and by about 0.3 e at most, in perchlorates, where our DFT code's match a calculation with all the electrons."}, "notes": ["Sites are numbered by element in the order of the structure's list, and are given only where an element's atoms differ by 0.05 e or more.", "A Bader charge is not an oxidation state: in a salt it's usually smaller, and in an alloy it also counts how the atoms share the space.", "Our own script averages the atoms' charges, and gives any maximum of the density on a bond between two like atoms of a non-metal or metalloid to those atoms.", "Electrons between the atoms, as in an electride, count as an atom's unless the density has a maximum there."], "values": {"mean_charges_e": {"V": 0.69, "Mo": -0.62, "Ge": -1.04}, "charges_of_unlike_sites_e": {"Mo1": -0.66, "Mo2": -0.61, "Mo3": -0.61}, "mean_basin_volumes_Å3": {"V": 10.7, "Mo": 17.7, "Ge": 17.9}}, "structure": {"cell": {"a": 4.295, "b": 6.125, "c": 12.973}, "sites": [["V", "4g", 0, 0.2397, 0], ["V", "8l", 0, 0.2528, 0.3314], ["Mo", "2b", 0, 0.5, 0.5], ["Mo", "4i", 0, 0, 0.1689], ["Mo", "4j", 0.5, 0, 0.3403], ["Ge", "2c", 0.5, 0.5, 0]], "relaxed_in": "r²SCAN", "starting_structure": "a calculated one from the Alexandria database"}, "ground_state": {"method": "r²SCAN", "program": "our DFT code", "energy_above_hull_meV_per_atom": 44, "magnetic_order": "none"}, "run_times": {"this_property": ["Our DFT code, r²SCAN single point with Bader charges (12 atoms, 540 k-points): 18 s on 16 vCPUs (AMD EPYC)."]}}